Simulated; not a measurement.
{"material": "amorphous LaSmO₃ on GaN", "family": "amorphous insulators on GaN and silicon carbide", "design": {"channel": "GaN", "host": "Sm", "guest": "La", "share": 0.5, "nitrogen": 0}, "what": "one cell of amorphous LaSmO₃", "formula": "La19Sm19O57", "method": "Quenched from the melt with the learned potential PET-MAD, which also gave the vibrations, and relaxed with its cell in r²SCAN (our DFT code). The gap with vibrations is from one snapshot, so its difference from the gap at rest is noisy. A gap is at Γ. It passes over one filled level for every 20 anions, and up to as many empty ones that are spread over fewer than ten atoms. The optical permittivity is from r²SCAN in VASP.", "check_against_measurements": {"summary": "Barriers for holes were compared with 18 photoemission values from three groups, mostly of simple oxides on GaN. A change of insulator within one group's values was 0.63 eV off, against 1.03 eV for predicting no change, but among the metal oxides alone it was hardly better than predicting no change. Barriers for electrons failed the same check (1.6 eV off, no better than no change), and oxynitrides, the interface's own dipole and the other properties are unchecked.", "properties": {"barrier for holes": {"bar": "missed, with an error in a change of 0.63 eV, where 0.5 was allowed and predicting no change gives 1.03", "least_change_taken_as_resolved": "0.65 eV"}}, "failed": {"barrier for electrons": "an error in a change of 1.63 eV, against a bar of 0.50 and 1.60 for predicting no change"}}, "known_limit": "Against 12 measured cases on GaN and SiC, ten of this method's conduction edges were within about 0.8 eV, as often high as low. MgO's was about 3 eV too low, and that of an oxide of Al and Ti 1.5 eV too high. So a change in the barrier for electrons between insulators was no better than predicting none. Where our DFT code holds a lanthanide's 4f shell in the core, it uses pslibrary's PAW files with an added f projector. That projector was set by agreement with VASP, so a repeat in VASP isn't wholly independent.", "caveats": ["The learned potential treated Sm as Y. DFT has Sm with its 4f shell in the core, so the edges leave out any 4f levels.", "By our own rule, a cell is partly crystallised if its cations' strongest Bragg peak is over half a perfect crystal's. Glassy ones have 0.15 to 0.4 of it, and some lie between.", "The hybrid's gaps of these glasses can miss those of real films by about 2 eV either way. Silica's is 9.9 eV against a measured 8.9 (Afanas'ev and Stesmans, 2000), and MgO's barriers on GaN are 2.3 eV for holes and 0.1 for electrons, against a measured 1.2 and 2.8 (Supardan and colleagues, 2019)."], "quench_ps": 13.8, "partly_crystallised": false, "density_g_cm3": 6.36, "optical_permittivity_zz": 3.959, "gap_ev": {"r2scan": 3.754, "hse06": 4.721, "dielectric_dependent_pbe0": 5.475, "dielectric_dependent_pbe0_with_vibrations": 5.328}, "cations": {"La": {"anions_around": 6.158, "median_bond_angstrom": 2.426}, "Sm": {"anions_around": 5.737, "median_bond_angstrom": 2.333}}, "largest_force_left_ev_angstrom": 0.241, "structure_from_learned_potential": {"lattice_angstrom": [[11.818, 0.0, 0.0], [0.0, 11.818, 0.0], [0.0, 0.0, 11.818]], "sites_fractional": [["O", 0.1137, 0.8843, 0.9552], ["Sm", 0.9953, 0.1419, 0.6711], ["Sm", 0.4509, 0.0268, 0.8784], ["O", 0.2912, 0.8072, 0.5834], ["La", 0.4433, 0.2486, 0.0757], ["La", 0.9546, 0.0012, 0.947], ["O", 0.5817, 0.7345, 0.58], ["O", 0.764, 0.4368, 0.4269], ["O", 0.7256, 0.1956, 0.4044], ["O", 0.2415, 0.5118, 0.4072], ["La", 0.7788, 0.0685, 0.2447], ["O", 0.1004, 0.3844, 0.858], ["Sm", 0.7093, 0.5431, 0.9726], ["O", 0.5974, 0.196, 0.1897], ["Sm", 0.5011, 0.823, 0.1849], ["La", 0.6096, 0.3269, 0.5194], ["La", 0.718, 0.0664, 0.6891], ["O", 0.9686, 0.3019, 0.5799], ["La", 0.2529, 0.9491, 0.0974], ["O", 0.4402, 0.2363, 0.4699], ["Sm", 0.3833, 0.727, 0.9372], ["La", 0.9251, 0.4237, 0.7876], ["O", 0.5584, 0.18, 0.9192], ["O", 0.9531, 0.6138, 0.8219], ["O", 0.6916, 0.4663, 0.7983], ["O", 0.841, 0.7673, 0.553], ["O", 0.3989, 0.9754, 0.2349], ["O", 0.529, 0.4858, 0.6005], ["Sm", 0.0906, 0.5903, 0.3149], ["O", 0.095, 0.0996, 0.8269], ["La", 0.1906, 0.9283, 0.7538], ["O", 0.0296, 0.3846, 0.3208], ["O", 0.6391, 0.9266, 0.2729], ["O", 0.4976, 0.8944, 0.0065], ["O", 0.8847, 0.0281, 0.5912], ["O", 0.8755, 0.7926, 0.0451], ["O", 0.8411, 0.9196, 0.8197], ["O", 0.0127, 0.5548, 0.5064], ["Sm", 0.2977, 0.1382, 0.561], ["Sm", 0.1783, 0.2315, 0.9303], ["La", 0.136, 0.1968, 0.2619], ["La", 0.6902, 0.8603, 0.9515], ["O", 0.1511, 0.0048, 0.2566], ["O", 0.2105, 0.4811, 0.6543], ["O", 0.1136, 0.7607, 0.4188], ["Sm", 0.8784, 0.3026, 0.4066], ["O", 0.6049, 0.3933, 0.0243], ["La", 0.5275, 0.353, 0.8125], ["Sm", 0.9852, 0.9007, 0.4984], ["O", 0.594, 0.9514, 0.784], ["O", 0.3629, 0.8603, 0.8182], ["O", 0.3255, 0.7683, 0.1089], ["O", 0.632, 0.7032, 0.0804], ["O", 0.4496, 0.5735, 0.8399], ["O", 0.7107, 0.7005, 0.8348], ["Sm", 0.258, 0.4867, 0.8273], ["La", 0.272, 0.8728, 0.38], ["O", 0.4309, 0.7622, 0.3486], ["O", 0.8583, 0.1791, 0.8131], ["O", 0.3774, 0.0047, 0.4766], ["La", 0.5098, 0.6159, 0.4339], ["O", 0.0689, 0.5578, 0.1306], ["O", 0.7938, 0.5244, 0.1417], ["O", 0.2192, 0.654, 0.8845], ["Sm", 0.5885, 0.6115, 0.7228], ["La", 0.5174, 0.0772, 0.3573], ["Sm", 0.7066, 0.8529, 0.4428], ["O", 0.6119, 0.9871, 0.5253], ["Sm", 0.1174, 0.4028, 0.5163], ["O", 0.6877, 0.6838, 0.3573], ["O", 0.0435, 0.8155, 0.6712], ["O", 0.3164, 0.1084, 0.9957], ["Sm", 0.9617, 0.4036, 0.1246], ["O", 0.5186, 0.4369, 0.339], ["La", 0.4647, 0.8916, 0.6288], ["O", 0.0727, 0.2459, 0.081], ["Sm", 0.8732, 0.7597, 0.7373], ["O", 0.6162, 0.2372, 0.6868], ["O", 0.1293, 0.0393, 0.5782], ["O", 0.8602, 0.9314, 0.3634], ["O", 0.7923, 0.0513, 0.047], ["Sm", 0.3497, 0.3653, 0.3671], ["La", 0.1592, 0.6698, 0.5964], ["Sm", 0.7918, 0.7047, 0.1907], ["La", 0.7456, 0.2273, 0.9739], ["O", 0.8444, 0.2751, 0.2111], ["La", 0.052, 0.6906, 0.9854], ["O", 0.2075, 0.2582, 0.4461], ["O", 0.3414, 0.3374, 0.9082], ["O", 0.8577, 0.3993, 0.9638], ["O", 0.9217, 0.6539, 0.3065], ["La", 0.6712, 0.3858, 0.2261], ["O", 0.3083, 0.2722, 0.2181], ["Sm", 0.842, 0.6052, 0.4536], ["O", 0.3508, 0.0683, 0.7214]]}, "structure_after_r2scan": {"lattice_angstrom": [[12.333, -0.723, 0.407], [-0.723, 12.031, 0.239], [0.407, 0.239, 11.335]], "sites_fractional": [["O", 0.1111, 0.8793, 0.9789], ["Sm", 0.9919, 0.0762, 0.6246], ["Sm", 0.436, 0.0331, 0.8794], ["O", 0.2601, 0.7982, 0.6116], ["La", 0.4551, 0.175, 0.1451], ["La", 0.9507, 0.9795, 0.9621], ["O", 0.5996, 0.7403, 0.5824], ["O", 0.7678, 0.4403, 0.4185], ["O", 0.715, 0.2078, 0.4965], ["O", 0.2527, 0.5124, 0.3748], ["La", 0.8057, 0.0717, 0.2327], ["O", 0.0987, 0.3627, 0.9063], ["Sm", 0.7525, 0.5313, 0.9258], ["O", 0.6288, 0.1874, 0.2155], ["Sm", 0.5111, 0.8724, 0.222], ["La", 0.6089, 0.364, 0.5546], ["La", 0.6993, 0.1039, 0.6902], ["O", 0.9778, 0.2632, 0.5824], ["La", 0.2359, 0.9271, 0.1165], ["O", 0.4688, 0.2578, 0.4621], ["Sm", 0.3505, 0.7282, 0.9617], ["La", 0.9548, 0.3791, 0.7816], ["O", 0.5529, 0.1667, 0.9577], ["O", 0.9117, 0.5765, 0.8085], ["O", 0.6461, 0.4553, 0.7538], ["O", 0.883, 0.7614, 0.5378], ["O", 0.4085, 0.0154, 0.2688], ["O", 0.4955, 0.5091, 0.5674], ["Sm", 0.1416, 0.6211, 0.2758], ["O", 0.0616, 0.0886, 0.813], ["La", 0.187, 0.9185, 0.76], ["O", 0.0513, 0.321, 0.3173], ["O", 0.6615, 0.9514, 0.3117], ["O", 0.4528, 0.8986, 0.0324], ["O", 0.8959, 0.0098, 0.4496], ["O", 0.8635, 0.7968, 0.9632], ["O", 0.8489, 0.9593, 0.745], ["O", 0.0128, 0.5309, 0.4596], ["Sm", 0.3272, 0.1657, 0.5964], ["Sm", 0.1904, 0.1951, 0.9162], ["La", 0.161, 0.185, 0.274], ["La", 0.6648, 0.8675, 0.9383], ["O", 0.1518, 0.9842, 0.289], ["O", 0.1382, 0.4843, 0.6702], ["O", 0.1271, 0.7631, 0.4149], ["Sm", 0.8767, 0.3036, 0.4192], ["O", 0.6287, 0.387, 0.0167], ["La", 0.5091, 0.3307, 0.8594], ["Sm", 0.9965, 0.8783, 0.3559], ["O", 0.5803, 0.9571, 0.7919], ["O", 0.3536, 0.8631, 0.8224], ["O", 0.2642, 0.7417, 0.1533], ["O", 0.6266, 0.7751, 0.1166], ["O", 0.4158, 0.5934, 0.8553], ["O", 0.6897, 0.695, 0.8368], ["Sm", 0.2421, 0.4864, 0.8232], ["La", 0.2748, 0.9037, 0.4297], ["O", 0.4386, 0.7961, 0.4], ["O", 0.806, 0.2313, 0.7988], ["O", 0.4018, 0.0169, 0.5417], ["La", 0.5367, 0.6393, 0.4111], ["O", 0.0684, 0.5402, 0.1178], ["O", 0.7858, 0.5686, 0.1137], ["O", 0.1952, 0.6506, 0.8911], ["Sm", 0.5601, 0.6049, 0.7269], ["La", 0.5597, 0.0971, 0.413], ["Sm", 0.735, 0.8659, 0.4774], ["O", 0.6229, 0.9781, 0.5533], ["Sm", 0.1245, 0.3958, 0.4939], ["O", 0.7211, 0.712, 0.3585], ["O", 0.0386, 0.7836, 0.7513], ["O", 0.3106, 0.0984, 0.0288], ["Sm", 0.0056, 0.3597, 0.1036], ["O", 0.5478, 0.4721, 0.3106], ["La", 0.4646, 0.8612, 0.6338], ["O", 0.0753, 0.1825, 0.0925], ["Sm", 0.8607, 0.7693, 0.7429], ["O", 0.5392, 0.2137, 0.7022], ["O", 0.1595, 0.0253, 0.571], ["O", 0.9069, 0.9254, 0.1922], ["O", 0.775, 0.0342, 0.0293], ["Sm", 0.3766, 0.387, 0.3599], ["La", 0.1046, 0.6705, 0.6049], ["Sm", 0.7992, 0.749, 0.1654], ["La", 0.7364, 0.2243, 0.9922], ["O", 0.8472, 0.2776, 0.2207], ["La", 0.0297, 0.6764, 0.9697], ["O", 0.2388, 0.2651, 0.4646], ["O", 0.3257, 0.3321, 0.8426], ["O", 0.8691, 0.3836, 0.9742], ["O", 0.9568, 0.707, 0.2654], ["La", 0.694, 0.4079, 0.2132], ["O", 0.3272, 0.288, 0.2104], ["Sm", 0.8656, 0.6125, 0.4193], ["O", 0.2968, 0.095, 0.7833]]}, "run_times": ["r²SCAN and HSE06 on the channel's crystal in our DFT code (4 atoms): 11 s on 16 vCPUs (Intel Xeon).", "melt, quench and vibrations of the glass with PET-MAD, 6 runs (95 atoms): 1,414 to 2,015 s each on 4 vCPUs (AMD EPYC).", "r²SCAN relaxation of the glass in our DFT code, 6 runs (95 atoms): 332 to 1,106 s each on 16 vCPUs (Intel Xeon).", "levels of the glass in our DFT code, once with HSE06 and twice with dielectric-dependent PBE0, 6 runs (95 atoms): 405 to 576 s each on 16 vCPUs (Intel Xeon).", "melt and quench of the insulator on the channel with PET-MAD, 10 runs (272 atoms): 841 to 1,545 s each on 16 vCPUs (AMD EPYC, Intel Xeon).", "r²SCAN relaxation of the stack in our DFT code, 10 runs (362 atoms): 567 to 1,617 s each on 16 vCPUs (Intel Xeon)."]}